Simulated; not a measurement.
{"formula": "In4AsP3", "space_group": "P-43m", "property": "quasiparticle band gap", "method": {"name": "G₀W₀ from r²SCAN, without phonons or spin–orbit coupling, but for the values that name the coupling", "program": "dft", "known_error": "In our tests on 16 semiconductors with heavy atoms, none an oxide, G₀W₀ from r²SCAN missed the measured band gap by 0.2 eV on average without spin–orbit coupling, and by 0.13 with it."}, "notes": ["For the gap with spin–orbit coupling, each band edge is moved as the coupling moves it in r²SCAN.", "The DFT code gives the quasiparticle levels, and our own scripts extrapolate them in plane waves and k-points and interpolate them onto a denser mesh of k-points."], "values": {"band_gap_eV": 1.14, "gap_type": "direct", "valence_top_at": "Γ", "conduction_bottom_at": "Γ", "least_direct_gap_eV": 1.14, "numerical_error_eV": 0.06, "quasiparticle_weight_at_valence_top": 0.76, "quasiparticle_weight_at_conduction_bottom": 0.78, "gap_between_the_same_states_in_r²SCAN_eV": 0.84, "gap_between_the_same_states_with_bare_exchange_eV": 5.5, "band_gap_with_spin_orbit_eV": 1.09, "least_direct_gap_with_spin_orbit_eV": 1.09}, "structure": {"cell": {"a": 5.934}, "sites": [["In", "4e", 0.2539, 0.2539, 0.2539], ["As", "1a", 0, 0, 0], ["P", "3c", 0, 0.5, 0.5]], "relaxed_in": "r²SCAN+rVV10", "starting_structure": "an ordered model of a disordered alloy, made by putting other elements into a structure from the Materials Project or the Crystallography Open Database and relaxing it with the learned potential PET-OMat"}, "ground_state": {"method": "r²SCAN+rVV10", "program": "dft", "energy_above_hull_meV_per_atom": 4, "band_gap_eV": 0.81, "magnetic_order": "none"}, "notes_on_the_results": {"notes": ["G₀W₀ starts from r²SCAN without rVV10, whose gap on this structure is 0.84 eV.", "On 125 k-points, with the screening and the empty bands cut off at 100 eV, G₀W₀'s gap is an unconverged 1.15 eV. Extrapolating the mesh, from 54 and 125 points, changes that by +0.02 eV. Extrapolating the basis, by runs with harder PAW files and cutoffs of up to 260 eV on a coarser mesh, and by a remainder that is fitted to higher cutoffs in small cells, changes it by −0.03 eV. The numerical error is about ±0.06 eV, mostly from the basis."]}, "run_times": {"this_property": ["G₀W₀@r²SCAN quasiparticle energies with their ground state, 5 runs (8 atoms): from 7 s (4 k-points, 515 bands, 100 eV screening cutoff) to 59 s (4 k-points, 2,046 bands, 260 eV screening cutoff) on 4 vCPUs, summing to 2.5 min.", "G₀W₀@r²SCAN quasiparticle energies with their ground state (8 atoms, 5×5×5 k-mesh, 515 bands, 100 eV screening cutoff): 39 s on 16 vCPUs (AMD EPYC).", "r²SCAN+rVV10 single point with band energies (8 atoms, 108 k-points, bands at 15 k-points): 14 s on 4 vCPUs (Intel Xeon).", "r²SCAN single point, 2 runs (8 atoms): 5 s (54 k-points) and 9 s (256 k-points) on 4 vCPUs (AMD EPYC).", "r²SCAN single point with band energies, 2 runs (8 atoms, 108 k-points): 7 s (bands at 3 k-points) and 14 s (bands at 51 k-points) on 4 vCPUs (AMD EPYC).", "r²SCAN+SOC single point with band energies (8 atoms, 5×5×5 k-mesh, with a search for the band edges over many further k-points): 9 s on 16 vCPUs (AMD EPYC).", "Together these used 26 vCPU-minutes."]}}